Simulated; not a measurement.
{"formula": "Bi2O2Se", "space_group": "I4/mmm", "property": "spin–orbit splittings at the band edges", "method": {"name": "r²SCAN with spin–orbit coupling", "program": "dft", "known_error": "In our tests on 11 semiconductors with no atom heavier than tellurium, r²SCAN's split-off energies were typically 5% under the measured ones (in Carrier and Wei, arXiv:cond-mat/0403409), while its gaps are usually too narrow, and its spin splittings have had only one test against measurement (Sakano et al., arXiv:1205.3005)."}, "notes": ["The bands, and so the gap, were made self-consistent with spin–orbit coupling, with no atom moved.", "The crystal has an inversion, which with time reversal keeps every level twofold, so no band's spins are split.", "Coordinates of k are in the reciprocal axes of the conventional cell.", "The remaining notes are on the crystal's structure and ground state.", "Without spin–orbit coupling, the gap in r²SCAN of a compound of Pb, Bi or Po can be far wider than the real one, as it is in PbTe and Bi₂Te₃.", "With spin–orbit coupling a gap in r²SCAN is usually too narrow, so it needn't be nearer the real one than the gap without."], "values": {"r²SCAN_gap_without_the_coupling_eV": 0.84, "r²SCAN_gap_with_the_coupling_eV": 0.58, "valence_top_at": "zone-boundary point k = (0.5, 0, 0.5)", "conduction_bottom_at": "Γ", "valence_spin_splitting_meV": 0, "valence_spin_splitting_coefficient_α_eV_Å": 0, "conduction_spin_splitting_meV": 0, "conduction_spin_splitting_coefficient_α_eV_Å": 0}, "structure": {"cell": {"a": 3.893, "c": 12.287}, "sites": [["Bi", "4e", 0, 0, 0.3524], ["O", "4d", 0, 0.5, 0.25], ["Se", "2a", 0, 0, 0]], "relaxed_in": "r²SCAN", "starting_structure": "a calculated one from the Materials Project"}, "ground_state": {"method": "r²SCAN", "program": "dft", "energy_above_hull_meV_per_atom": 0, "magnetic_order": "none"}, "notes_on_the_results": {"notes": ["Without the coupling, neither edge is a threefold level that lies clear of the other bands, so no split-off energy is given."]}, "run_times": {"this_property": ["r²SCAN+SOC single point with band energies (5 atoms, 147 k-points, with a search for the band edges): 12 s on 16 vCPUs (AMD EPYC)."]}}